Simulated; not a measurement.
{"formula": "C14H14N4O4Zn", "space_group": "Cc", "property": "Bader charges", "method": {"name": "r²SCAN+rVV10, with Bader's analysis of the density", "program": "our DFT code", "known_error": "In our tests on over 100 crystals, our DFT code's and VASP's mean charges of an element differed by 0.01 e in the median, and by about 0.3 e at most, in perchlorates, where our DFT code's match a calculation with all the electrons."}, "notes": ["Sites are numbered by element in the order of the structure's list, and are given only where an element's atoms differ by 0.05 e or more.", "A Bader charge is not an oxidation state: in a salt it's usually smaller, and in an alloy it also counts how the atoms share the space.", "Our own script averages the atoms' charges, and gives any maximum of the density on a bond between two like atoms of a non-metal or metalloid to those atoms.", "The remaining notes are on the crystal's structure and ground state.", "The gap in r²SCAN+rVV10 is typically 20 to 30% too narrow, by our tests."], "caution": "The crystal's structure or ground state is in some doubt; see the notes after the results.", "structure": {"cell": {"a": 15.269, "b": 11.624, "c": 9.585, "beta": 118.58}, "sites": [["Zn", "4a", -0.0021, 0.1787, -0.0049], ["C", "4a", 0.0284, 0.289, 0.6031], ["C", "4a", 0.0409, 0.262, 0.7507], ["C", "4a", 0.1014, 0.0205, 0.4644], ["C", "4a", 0.1007, 0.3568, 0.1876], ["C", "4a", 0.1338, 0.4391, 0.3262], ["C", "4a", 0.1696, 0.1078, 0.5066], ["C", "4a", 0.2039, 0.0843, 0.1877], ["C", "4a", 0.2332, 0.4958, 0.3729], ["C", "4a", 0.2596, 0.0994, 0.6499], ["C", "4a", 0.2767, 0.0007, 0.2408], ["C", "4a", 0.3179, 0.4105, 0.424], ["C", "4a", 0.3521, 0.2323, 0.0033], ["C", "4a", 0.372, 0.2607, 0.155], ["C", "4a", 0.4316, 0.2089, 0.9729], ["O", "4a", 0.0332, 0.2825, 0.1749], ["O", "4a", 0.1345, 0.3613, 0.0941], ["O", "4a", 0.3032, 0.3054, 0.4345], ["O", "4a", 0.403, 0.4503, 0.4547], ["N", "4a", 0.1168, 0.0749, 0.0533], ["N", "4a", 0.3231, 0.191, 0.6966], ["N", "4a", 0.4174, 0.1803, 0.8262], ["N", "4a", 0.4647, 0.2636, 0.2788], ["H", "4a", 0.0305, 0.0255, 0.3561], ["H", "4a", 0.0928, 0.3084, 0.5882], ["H", "4a", 0.0755, 0.5042, 0.2947], ["H", "4a", 0.1141, 0.2616, 0.8543], ["H", "4a", 0.1369, 0.3926, 0.4275], ["H", "4a", 0.1537, 0.1827, 0.4312], ["H", "4a", 0.2155, 0.163, 0.255], ["H", "4a", 0.2314, 0.4534, 0.7756], ["H", "4a", 0.2517, 0.4448, 0.9716], ["H", "4a", 0.2761, 0.2306, 0.908], ["H", "4a", 0.3189, 0.2446, 0.6083], ["H", "4a", 0.3118, 0.2827, 0.1799], ["H", "4a", 0.3454, 0.0131, 0.3505], ["H", "4a", 0.4736, 0.1882, 0.7969]], "relaxed_in": "r²SCAN+rVV10", "starting_structure": "a measured one from the Crystallography Open Database"}, "values": {"mean_charges_e": {"Zn": 1.31, "C": 0.46, "O": -1.27, "N": -1.13, "H": 0.13}, "charges_of_unlike_sites_e": {"C1": 0.0, "C2": 0.52, "C3": 0.52, "C4": 1.69, "C5": 0.01, "C6": -0.01, "C7": 0.53, "C8": 0.01, "C9": 0.46, "C10": -0.01, "C11": 1.69, "C12": 0.0, "C13": 0.52, "C14": 0.48, "N1": -1.37, "N2": -0.89, "N3": -0.9, "N4": -1.36, "H1": 0.09, "H2": 0.06, "H3": 0.05, "H4": 0.09, "H5": 0.01, "H6": 0.09, "H7": 0.12, "H8": 0.04, "H9": 0.06, "H10": 0.07, "H11": 0.52, "H12": 0.11, "H13": 0.08, "H14": 0.51}, "mean_basin_volumes_Å3": {"Zn": 11.1, "C": 9.5, "O": 17.0, "N": 13.8, "H": 5.9}}, "ground_state": {"method": "r²SCAN+rVV10", "program": "our DFT code", "energy_above_hull_meV_per_atom": 191, "magnetic_order": "none"}, "notes_on_the_results": {"notes": ["The basins leave out 7% of the cell, where the density is under 0.001 electrons per bohr³.", "The remaining notes are on the crystal's structure and ground state.", "Its volume ends 5% smaller than in the measured structure from which it began."]}, "run_times": {"this_property": ["Our DFT code, r²SCAN+rVV10 single point with Bader charges (74 atoms, 60 k-points): 68 s on 16 vCPUs (AMD EPYC)."]}}